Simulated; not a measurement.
{"formula": "Ta2W", "space_group": "P-3m1", "property": "relaxed structure and formation energy", "method": {"name": "r²SCAN", "program": "dft", "known_error": "On alloys and other crystals with few anions or none in our tests, it missed measured formation enthalpies by 0.05 eV per atom and volumes by 1.5% on average. Its competing phases and elements may have used any of our builds. Put on one zero, their energies agreed within 0.13 meV per atom in nine of ten, but about one magnetic run in fifty ended in another state."}, "notes": ["A learned potential took the relaxation's first steps, and DFT finished it. No distortion of lower symmetry was looked for, except any that an order of spins or orbitals brings, so the crystal may be unstable against one.", "The values with spin–orbit coupling rest on a further run, with no atom moved. All the others leave it out.", "The hull is built from a list of measured and predicted phases of these elements, in the same method. Most of those were relaxed by a learned potential and then loosely by DFT, which in a few left the potential's cell as it was.", "In our tests the cohesive energies of 22 transition metals missed by 0.4 eV per atom on average, and a compound carries its elements' errors in proportion.", "The states at the Fermi level are averaged over about 0.1 eV.", "The formation energy is relative to bcc Ta and bcc W."], "values": {"formation_energy_eV_per_atom": -0.06, "energy_above_hull_meV_per_atom": 19, "cohesive_energy_eV_per_atom": 8.02, "band_gap_eV": 0.0, "states_at_fermi_level_per_eV_per_atom": 0.95, "unenhanced_sommerfeld_coefficient_mJ_per_K2_per_mol_of_atoms": 2.25, "density_g_per_cm3": 17.55, "volume_Å3_per_atom": 17.21, "magnetic_order": "none", "formation_energy_with_spin_orbit_eV_per_atom": -0.057, "band_gap_with_spin_orbit_eV": 0.0, "states_at_fermi_level_with_spin_orbit_per_eV_per_atom": 0.99, "dimensions_of_bonding": 3, "is_polar": false, "nearest_neighbours_Å": {"Ta–W": 2.79}, "neighbours": {"Ta": "6 W (3 at 2.79 and 3 at 3.28 Å) and 8 Ta (5 at 2.84 and 3 at 3.20 Å)", "W": "12 Ta (6 at 2.79 and 6 at 3.28 Å) and 2 W at 2.84 Å"}, "lowest_mixture_of_other_formulas": [{"formula": "Ta3W", "space_group": "Immm", "share_of_atoms": 0.667, "formation_energy_eV_per_atom": -0.064, "structure_is_from": "Alexandria"}, {"formula": "TaW", "space_group": "Imma", "share_of_atoms": 0.333, "formation_energy_eV_per_atom": -0.107, "structure_is_from": "OQMD"}], "energy_above_that_mixture_meV_per_atom": 19}, "structure": {"cell": {"a": 4.584, "c": 2.838}, "sites": [["Ta", "2d", "1/3", "2/3", 0.3161], ["W", "1a", 0, 0, 0]], "relaxed_in": "r²SCAN", "before_relaxation": {"source": "a calculated one from the Alexandria database", "space_group": "P-3m1", "cell": {"a": 4.603, "c": 2.853}, "sites": [["Ta", "2d", "1/3", "2/3", 0.3182], ["W", "1a", 0, 0, 0]]}}, "notes_on_the_results": {"notes": ["Another structure of this formula, one from Alexandria in space group I4/mmm, lies 19 meV per atom below the crystal. That structure has a formation energy of −0.079 eV per atom and 17.2 Å³ per atom, and is listed with 3 atoms in its primitive cell. On its own mesh of k-points, that structure's gap is zero in r²SCAN.", "No lower state came from starting with parallel or opposed spins."]}, "run_times": {"relaxation_and_ground_state": ["The learned potential PET-MAD, first guess at the structure, which DFT may not use (3 atoms): 13 s on 4 vCPUs (AMD EPYC).", "r²SCAN single point, 15 runs: from 8 s (3 atoms, 200 k-points, spin-polarised) to 35 s (6 atoms, 384 k-points, spin-polarised, light settings) on 4 vCPUs (Intel Xeon), summing to 3.6 min.", "r²SCAN relaxation (3 atoms, 832 k-points, 5 steps): 14 s on 4 vCPUs (Intel Xeon).", "r²SCAN relaxation (3 atoms, 4,608 k-points, 7 steps): 15 s on 16 vCPUs (Intel Xeon).", "r²SCAN single point with band energies (3 atoms, 1,050 k-points, bands at 487 k-points): 17 s on 4 vCPUs (Intel Xeon).", "r²SCAN single point with density of states (3 atoms, 3,087 k-points): 19 s on 4 vCPUs (Intel Xeon).", "r²SCAN+SOC single point with density of states (3 atoms, 3,087 k-points): 11 s on 16 vCPUs (Intel Xeon).", "Together these used 25 vCPU-minutes."]}}